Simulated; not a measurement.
{"subject": "A step of wet etching: the Si–N bond of SiCl(OH)₂–NHSiH₃, attacked in water by H₃PO₄ with H₃O⁺, with 3 further water molecules", "context": "The cluster is a free molecule that stands for one site of nitride with leftover Cl, with no lattice to hold it. The etchant is met in hot phosphoric acid. Clusters and etchants are crossed systematically, so this needn't be a workable etch, and one step's rate isn't a film's etch rate.", "cluster_smiles": "O[Si:1](O)(Cl)[NH:2][SiH3]", "etchant_smiles": "[OH:3]P(O)(O)=O.[OH3+]", "numbered_atoms": "1 is the centre, 2 leaves it, and 3 or an atom like it attacks. Protons on N, O, S and halogens are free to move, so the names are of the starting forms.", "total_charge": 1, "method": {"search": "A learned potential (OrbMol-v2), with a correction for the solvent that we fitted to DFT, searched at random for the complexes, intermediates and saddles, with protons passing directly or by way of the other molecules. It kept only paths on which the named etchant breaks the named bond, though a water may bind the centre too, and which leave the cluster's other bonds whole. So an attack by another of the molecules, on another bond or on a capping group may be faster. Most of that search ran on a quicker network that we taught to copy the potential, which then refined the lowest. All structures are closed shells, so no path by way of radicals, or of the solid's own electrons and holes, was searched.", "structures_and_vibrations": "B3LYP-D4 in PySCF, in a C-PCM continuum of water with SMD's radii (but at least 2 Å for metals), then converged the lowest candidates, followed each saddle downhill to both its ends by relaxations in short steps, and gave the vibrations, by differences of its forces. Its basis is def2-SVP on H to F, and def2-TZVP on heavier atoms without the main groups' f functions, with diffuse functions on N, chalcogens and halogens. Every structure, vibration and energy here is from DFT or beyond. ", "energies": "Final energies are single points by PySCF, in the def2-TZVPD basis with density fitting, in SMD's continuum of water at 25 °C, with SMD18's radii for Br and I and at least 2 Å for each metal. Elements past Kr have def2's scalar-relativistic core potentials, and there is no other relativity, no spin–orbit coupling and no counterpoise correction. The second continuum is C-PCM, with 1.2 times the van der Waals radii (1.32 Å for H, and at least 2.4 Å for metals) and no surface tensions. The values in a vacuum are on the same structures. There most ions with two or more negative charges don't bind their last electrons, which only the basis holds in. CCSD(T) is a composite estimate of its basis limit in a vacuum, with ωB97M-V's solvation energy added: Hartree–Fock in quadruple zeta, MP2's correlation extrapolated from triple and quadruple zeta (both by PySCF), and Psi4's DLPNO-CCSD(T) less its local MP2 in triple zeta, with its normal cut-offs, but for a tight one on pairs and looser ones on triples. The bases are jun-cc-pV(n+d)Z for H, B to F and Al to Cl, cc-pwCVnZ for the d block, and aug-cc-pwCVnZ less its highest diffuse shell for the heavier p block, with core potentials from Cu on. The d block's outer cores and the heavier p block's d shells are correlated, and other cores are frozen. On 14 small reactions of ours, the local approximation was 0.014 eV (0.6% of their mean size) from canonical CCSD(T) on average, and at most 0.04 eV (3%), and bound every complex a little too weakly.", "charges_and_bond_orders": "Charges, Wiberg's bond orders (both in intrinsic atomic orbitals) and frontier levels are ωB97M-V's in SMD. Atoms are numbered by their lines in that point's own structure, and angles are in degrees.", "free_energies": "A free energy adds to each method's energy the zero-point and thermal terms of a rigid rotor and harmonic oscillator, with Grimme's free-rotor entropy for soft modes, at 1 mol/L. Each state is the lowest arrangement that was found for it, with no symmetry number or entropy of conformers, so values are for one bond. Changes of conformer and of hydrogen bonds, the moves of protons away from an intermediate's centre or within the reactants' and products' complexes, and a metal's uptake of water are all taken to be fast.", "barriers_and_rates": "The barrier is the largest rise in free energy along the path, from the separate reactants, their complex, or any intermediate that is reached before that rise's top. B3LYP-D4, with estimated thermal terms, judges which minima off the path are so reached. But where such a minimum seemed deep enough to raise the barrier, and its way in lay within about 30 kJ/mol of that top, ωB97M-V at 25 °C settles it for all methods. Every method's barrier is along the path that is lowest by ωB97M-V, which needn't be its own lowest. Rates are Eyring's, with no tunnelling or recrossing. The continuum is that of pure water at 25 °C at every temperature, which is a rough stand-in for a hot or concentrated bath, and its own entropy is counted in the energy. Bringing molecules together costs a gas's entropy here, so a barrier from the separate reactants probably grows too fast with temperature, by roughly 15 kJ/mol in 100 K, and these rates give no reliable activation energy."}, "known_errors": "These calculations missed their check against measurements, in every method. On 31 measured rates of molecules in water, ωB97M-V's barriers are 13 kJ/mol (17%) off on average, which is over a hundredfold in rate. It orders 49 of 53 clearly different pairs of molecules' rates rightly, but its differences are about as far off as the measured ones are large. Against 19 etch rates of Si, Ge and their compounds, each taken as one site's barrier, it's 27 kJ/mol (30%) off, and orders only 16 of 21 clear pairs rightly, so it doesn't predict selectivities. Its 22 activation energies are 30 kJ/mol (51%) too low on average. No molecule tested an oxidation, fluoride's attack on Si, or any bond of Si or Ge but Si–O, and nothing tested HfO₂, ZrO₂, a low-k film or any III–V compound but AlN. For Si–N bonds, ωB97M-V's barriers are 38 kJ/mol (40%) too low on average against six etch rates of silicon nitride, and they wrongly make it faster than silica in dilute HF. In our own tests, three new searches in place of the one, with an earlier and less thorough way of following them up, moved 102 barriers by 4 kJ/mol (6%) on average, 13 of them by over 10, and by at most 26. Converging and vibrating the structures again in a triple-zeta basis on every atom moved 21 smaller cases' barriers by 1.2 kJ/mol (1.4%) on average, and by at most 4. The forces leave out the grid's response. Adding it, on a finer grid, moved 34 structures' free energies by 0.3 kJ/mol on average (0.4% of a typical barrier), and by at most 3.", "separate_reactants": {"about": "The zero of every level is the cluster alone at 1 mol/L, and the etchant together with its waters at 1 mol/L, each in the continuum. That leaves out the coming together of H₃PO₄ and H₃O⁺ from a dilute bath, whose free energy is +10 kJ/mol by ωB97M-V at 1 mol/L, from three waters round each. The etchant's waters are arranged as in a further search, for forms with fewer hydrogen bonds, whose softer vibrations lower the free energy. ", "cluster": {"centre": "Si2", "centre's_charge": 1.75, "centre's_neighbours": [{"atoms": "Si2–N5", "group": "NH(Si), which leaves", "length_ang": 1.688, "bond_order": 0.81, "charge": -1.21, "hydrogen_bonds_accepted": 0}, {"atoms": "Si2–O1", "group": "OH", "length_ang": 1.632, "bond_order": 0.75, "charge": -0.9, "hydrogen_bonds_accepted": 0, "angle_from_the_leaving_atom": 106}, {"atoms": "Si2–O3", "group": "OH", "length_ang": 1.631, "bond_order": 0.77, "charge": -0.9, "hydrogen_bonds_accepted": 0, "angle_from_the_leaving_atom": 108}, {"atoms": "Si2–Cl4", "group": "Cl", "length_ang": 2.092, "bond_order": 0.81, "charge": -0.4, "hydrogen_bonds_accepted": 0, "angle_from_the_leaving_atom": 114}], "highest_filled_eV": -10.104, "lowest_empty_eV": 0.615}, "etchant_with_its_waters": {"molecules": "H₄PO₄⁺ + 4 H₂O", "highest_filled_eV": -12.009, "imaginary_modes_counted_as_real_per_cm": ["22i"]}}, "mechanism": "associative: the centre takes a new group, and the bond breaks afterwards", "lowest_path_found": [{"point": "the reactants' complex", "molecules": "Si₂H₇NO₂Cl⁺ + H₃PO₄ + 4 H₂O", "free_energy_at_25_C_kJ_per_mol": {"ωB97M-V": 33.6, "PBE0-D3(BJ)": 23.0, "r²SCAN-D4": 27.4, "LC-ωPBE-D3(BJ)": 32.4, "ωB97M-V in C-PCM": 41.4}, "energy_without_thermal_terms_by_ωB97M-V_kJ_per_mol": -63.5, "centre": "Si2", "centre's_charge": 1.75, "centre's_neighbours": [{"atoms": "Si2–N5", "group": "NH₂(Si), which leaves", "length_ang": 1.817, "bond_order": 0.57, "charge": -0.98, "hydrogen_bonds_accepted": 0}, {"atoms": "Si2–O1", "group": "OH", "length_ang": 1.596, "bond_order": 0.84, "charge": -0.91, "hydrogen_bonds_accepted": 0, "angle_from_the_leaving_atom": 108}, {"atoms": "Si2–O3", "group": "OH", "length_ang": 1.602, "bond_order": 0.84, "charge": -0.91, "hydrogen_bonds_accepted": 0, "angle_from_the_leaving_atom": 109}, {"atoms": "Si2–Cl4", "group": "Cl", "length_ang": 2.052, "bond_order": 0.88, "charge": -0.34, "hydrogen_bonds_accepted": 0, "angle_from_the_leaving_atom": 105}]}, {"point": "saddle 1", "what": "Between the two ends of its descents, Si2–O11 forms.", "unstable_mode_per_cm": "118i", "that_mode_mostly_changes": ["Si2–O11"], "free_energy_at_25_C_kJ_per_mol": {"ωB97M-V": 38.5, "PBE0-D3(BJ)": 39.8, "r²SCAN-D4": 41.4, "LC-ωPBE-D3(BJ)": 41.0, "ωB97M-V in C-PCM": 42.7}, "energy_without_thermal_terms_by_ωB97M-V_kJ_per_mol": -62.0, "centre": "Si2", "centre's_charge": 1.73, "centre's_neighbours": [{"atoms": "Si2–N5", "group": "NH₂(Si), which leaves", "length_ang": 1.834, "bond_order": 0.56, "charge": -0.95, "hydrogen_bonds_accepted": 0}, {"atoms": "Si2–O1", "group": "OH", "length_ang": 1.607, "bond_order": 0.83, "charge": -0.91, "hydrogen_bonds_accepted": 0, "angle_from_the_leaving_atom": 115}, {"atoms": "Si2–O3", "group": "OH", "length_ang": 1.623, "bond_order": 0.8, "charge": -0.89, "hydrogen_bonds_accepted": 0, "angle_from_the_leaving_atom": 114}, {"atoms": "Si2–Cl4", "group": "Cl", "length_ang": 2.112, "bond_order": 0.78, "charge": -0.41, "hydrogen_bonds_accepted": 0, "angle_from_the_leaving_atom": 97}, {"atoms": "Si2–O11", "group": "O(P)", "length_ang": 2.339, "bond_order": 0.18, "charge": -1.01, "hydrogen_bonds_accepted": 0, "angle_from_the_leaving_atom": 74}]}, {"point": "intermediate 1", "what": "an adduct", "molecules": "Si₂H₉PNO₆Cl + H₃O⁺ + 3 H₂O", "free_energy_at_25_C_kJ_per_mol": {"ωB97M-V": 11.3, "PBE0-D3(BJ)": 6.4, "r²SCAN-D4": 8.0, "LC-ωPBE-D3(BJ)": 11.2, "ωB97M-V in C-PCM": 25.4}, "energy_without_thermal_terms_by_ωB97M-V_kJ_per_mol": -93.9, "centre": "Si2", "centre's_charge": 1.77, "centre's_neighbours": [{"atoms": "Si2–N5", "group": "NH₂(Si), which leaves", "length_ang": 1.912, "bond_order": 0.47, "charge": -0.94, "hydrogen_bonds_accepted": 0}, {"atoms": "Si2–O1", "group": "OH", "length_ang": 1.642, "bond_order": 0.77, "charge": -0.88, "hydrogen_bonds_accepted": 0, "angle_from_the_leaving_atom": 89}, {"atoms": "Si2–O3", "group": "OH", "length_ang": 1.663, "bond_order": 0.71, "charge": -0.85, "hydrogen_bonds_accepted": 1, "angle_from_the_leaving_atom": 90}, {"atoms": "Si2–Cl4", "group": "Cl", "length_ang": 2.359, "bond_order": 0.54, "charge": -0.53, "hydrogen_bonds_accepted": 1, "angle_from_the_leaving_atom": 177}, {"atoms": "Si2–O9", "group": "O(P)", "length_ang": 1.654, "bond_order": 0.64, "charge": -0.97, "hydrogen_bonds_accepted": 0, "angle_from_the_leaving_atom": 91}]}, {"point": "saddle 2", "what": "Between the two ends of its descents, Si2–N5 breaks.", "unstable_mode_per_cm": "144i", "that_mode_mostly_changes": ["Si2–N5"], "free_energy_at_25_C_kJ_per_mol": {"ωB97M-V": 33.9, "PBE0-D3(BJ)": 32.3, "r²SCAN-D4": 30.4, "LC-ωPBE-D3(BJ)": 37.0, "ωB97M-V in C-PCM": 50.2}, "energy_without_thermal_terms_by_ωB97M-V_kJ_per_mol": -64.4, "centre": "Si2", "centre's_charge": 1.76, "centre's_neighbours": [{"atoms": "Si2–N5", "group": "NH₂(Si), which leaves", "length_ang": 2.565, "bond_order": 0.16, "charge": -0.98, "hydrogen_bonds_accepted": 0}, {"atoms": "Si2–O1", "group": "OH", "length_ang": 1.625, "bond_order": 0.79, "charge": -0.88, "hydrogen_bonds_accepted": 0, "angle_from_the_leaving_atom": 82}, {"atoms": "Si2–O3", "group": "OH", "length_ang": 1.63, "bond_order": 0.76, "charge": -0.89, "hydrogen_bonds_accepted": 1, "angle_from_the_leaving_atom": 79}, {"atoms": "Si2–Cl4", "group": "Cl", "length_ang": 2.119, "bond_order": 0.78, "charge": -0.42, "hydrogen_bonds_accepted": 0, "angle_from_the_leaving_atom": 179}, {"atoms": "Si2–O10", "group": "O(P)", "length_ang": 1.651, "bond_order": 0.64, "charge": -0.96, "hydrogen_bonds_accepted": 0, "angle_from_the_leaving_atom": 78}]}, {"point": "the products' complex", "molecules": "SiH₄PO₆Cl + SiH₆N⁺ + 4 H₂O", "free_energy_at_25_C_kJ_per_mol": {"ωB97M-V": -28.0, "PBE0-D3(BJ)": -34.2, "r²SCAN-D4": -32.5, "LC-ωPBE-D3(BJ)": -26.0, "ωB97M-V in C-PCM": -25.8}, "energy_without_thermal_terms_by_ωB97M-V_kJ_per_mol": -127.0, "centre": "Si2", "centre's_charge": 1.78, "centre's_neighbours": [{"atoms": "Si2–N5", "group": "NH₃(Si), which leaves", "length_ang": 3.887, "bond_order": 0, "charge": -0.79, "hydrogen_bonds_accepted": 0}, {"atoms": "Si2–O1", "group": "OH", "length_ang": 1.611, "bond_order": 0.81, "charge": -0.92, "hydrogen_bonds_accepted": 0}, {"atoms": "Si2–O3", "group": "OH", "length_ang": 1.625, "bond_order": 0.77, "charge": -0.91, "hydrogen_bonds_accepted": 1}, {"atoms": "Si2–Cl4", "group": "Cl", "length_ang": 2.045, "bond_order": 0.9, "charge": -0.34, "hydrogen_bonds_accepted": 0}, {"atoms": "Si2–O11", "group": "O(P)", "length_ang": 1.65, "bond_order": 0.65, "charge": -0.98, "hydrogen_bonds_accepted": 0}]}], "barrier": {"at_25_C_kJ_per_mol": {"ωB97M-V": 38.5, "PBE0-D3(BJ)": 39.8, "r²SCAN-D4": 41.4, "LC-ωPBE-D3(BJ)": 41.0, "ωB97M-V in C-PCM": 50.2}, "range_over_the_methods_kJ_per_mol": 11.7, "that_range_as_percent_of_ωB97M-V's_barrier": 30, "by_ωB97M-V_it_runs": "from the separate reactants to saddle 1", "its_parts_by_ωB97M-V_kJ_per_mol": {"energy_in_a_vacuum": -43.2, "the_continuum": -18.7, "zero_point_energy": 28.2, "thermal_enthalpy": -9.8, "minus_T_times_entropy": 82.2}, "the_same_rise_by_the_structures'_B3LYP-D4_kJ_per_mol": 37.3}, "rates": [{"celsius": 25, "barrier_by_ωB97M-V_kJ_per_mol": 38.5, "log10_of_the_rate_per_second_with_1_mol_per_L_of_etchant_with_its_parts_together": {"ωB97M-V": 6.0, "PBE0-D3(BJ)": 5.8, "r²SCAN-D4": 5.5, "LC-ωPBE-D3(BJ)": 5.6, "ωB97M-V in C-PCM": 4.0}}, {"celsius": 80, "barrier_by_ωB97M-V_kJ_per_mol": 52.6, "log10_of_the_rate_per_second_with_1_mol_per_L_of_etchant_with_its_parts_together": {"ωB97M-V": 5.1, "PBE0-D3(BJ)": 4.9, "r²SCAN-D4": 4.7, "LC-ωPBE-D3(BJ)": 4.7, "ωB97M-V in C-PCM": 3.4}}, {"celsius": 160, "barrier_by_ωB97M-V_kJ_per_mol": 72.9, "log10_of_the_rate_per_second_with_1_mol_per_L_of_etchant_with_its_parts_together": {"ωB97M-V": 4.2, "PBE0-D3(BJ)": 4.0, "r²SCAN-D4": 3.8, "LC-ωPBE-D3(BJ)": 3.9, "ωB97M-V in C-PCM": 2.8}}], "ways_into_side_wells": [{"from": "intermediate 1", "to": "an adduct", "point": "saddle 3", "what": "Between the two ends of its descents, H26 moves from N5 to O12.", "unstable_mode_per_cm": "652i", "that_mode_mostly_changes": ["N5–H26", "O12–H26"], "free_energy_at_25_C_kJ_per_mol": {"ωB97M-V": 48.5, "PBE0-D3(BJ)": 35.6, "r²SCAN-D4": 35.0, "LC-ωPBE-D3(BJ)": 43.9, "ωB97M-V in C-PCM": 61.0}, "energy_without_thermal_terms_by_ωB97M-V_kJ_per_mol": -49.8, "centre": "Si2", "centre's_charge": 1.74, "centre's_neighbours": [{"atoms": "Si2–N5", "group": "NH(Si), which leaves", "length_ang": 1.774, "bond_order": 0.67, "charge": -1.09, "hydrogen_bonds_accepted": 1}, {"atoms": "Si2–O1", "group": "OH", "length_ang": 1.669, "bond_order": 0.7, "charge": -0.83, "hydrogen_bonds_accepted": 1, "angle_from_the_leaving_atom": 119}, {"atoms": "Si2–O3", "group": "OH", "length_ang": 1.675, "bond_order": 0.7, "charge": -0.85, "hydrogen_bonds_accepted": 2, "angle_from_the_leaving_atom": 121}, {"atoms": "Si2–Cl4", "group": "Cl", "length_ang": 2.339, "bond_order": 0.55, "charge": -0.56, "hydrogen_bonds_accepted": 0, "angle_from_the_leaving_atom": 90}, {"atoms": "Si2–O10", "group": "O(P)", "length_ang": 1.754, "bond_order": 0.51, "charge": -0.97, "hydrogen_bonds_accepted": 0, "angle_from_the_leaving_atom": 90}], "other_changing_bonds": [{"atoms": "N5–H26", "length_ang": 1.384, "bond_order": 0.34}, {"atoms": "O12–H26", "length_ang": 1.155, "bond_order": 0.48}]}, {"from": "the reactants' complex", "to": "an adduct", "point": "saddle 4", "what": "Between the two ends of its descents, Si2–O11 forms.", "unstable_mode_per_cm": "139i", "that_mode_mostly_changes": ["Si2–O11"], "free_energy_at_25_C_kJ_per_mol": {"ωB97M-V": 59.9, "PBE0-D3(BJ)": 58.9, "r²SCAN-D4": 60.0, "LC-ωPBE-D3(BJ)": 65.2, "ωB97M-V in C-PCM": 69.4}, "energy_without_thermal_terms_by_ωB97M-V_kJ_per_mol": -43.2, "centre": "Si2", "centre's_charge": 1.71, "centre's_neighbours": [{"atoms": "Si2–N5", "group": "NH(Si), which leaves", "length_ang": 1.696, "bond_order": 0.84, "charge": -1.18, "hydrogen_bonds_accepted": 0}, {"atoms": "Si2–O1", "group": "OH", "length_ang": 1.651, "bond_order": 0.71, "charge": -0.87, "hydrogen_bonds_accepted": 1, "angle_from_the_leaving_atom": 117}, {"atoms": "Si2–O3", "group": "OH", "length_ang": 1.661, "bond_order": 0.7, "charge": -0.86, "hydrogen_bonds_accepted": 1, "angle_from_the_leaving_atom": 122}, {"atoms": "Si2–Cl4", "group": "Cl", "length_ang": 2.162, "bond_order": 0.73, "charge": -0.45, "hydrogen_bonds_accepted": 0, "angle_from_the_leaving_atom": 99}, {"atoms": "Si2–O11", "group": "O(P)", "length_ang": 2.312, "bond_order": 0.18, "charge": -0.99, "hydrogen_bonds_accepted": 0, "angle_from_the_leaving_atom": 80}]}], "net_reaction": {"about": "That bond's reaction with the neutral reagent, between separate molecules in the continuum with no explicit water, each at 1 mol/L but for water, which is pure. Against eight measured equilibria, ωB97M-V's net reactions are 28 kJ/mol (109%) too favourable for the four in which HF replaces a borate's OH, and 6 (47%) off on average for the rest.", "smiles": "O=P(O)(O)O + O[Si](O)(Cl)N[SiH3] >> N[SiH3] + O=P(O)(O)O[Si](O)(O)Cl", "free_energy_at_25_C_kJ_per_mol": {"ωB97M-V": -20.3, "PBE0-D3(BJ)": -18.3, "r²SCAN-D4": -22.3, "LC-ωPBE-D3(BJ)": -19.4, "CCSD(T)": -20.9, "ωB97M-V in C-PCM": -22.8}, "energy_without_thermal_terms_by_ωB97M-V_kJ_per_mol": -23.3}, "other_saddles_or_held_points": {"about": "These are the structures' own B3LYP-D4 energies, with no thermal terms, above the reactants' complex. None is on the paths above.", "list": [{"between": ["intermediate 1", "an adduct"], "is_a_saddle": true, "energy_kJ_per_mol": 27.5, "changing_bonds_ang": ["O–H 1.26", "O–H 1.16"]}, {"between": ["the products' complex", "an adduct"], "is_a_saddle": true, "energy_kJ_per_mol": 35.0, "changing_bonds_ang": ["O–H 1.52", "Si–N 2.54", "O–H 1.04"]}]}, "starts_in_the_search": 9945, "series": ["Si(OH)₂R–NHSiH₃, in which what changes is the group R on the centre", "SiCl(OH)₂–NHSiH₃ with each etchant"], "structures_ang": {"the separate cluster": ["O 1.765 0.213 0.268", "Si 0.550 0.442 -0.798", "O 0.817 -0.125 -2.304", "Cl 0.283 2.509 -0.977", "N -0.790 -0.360 -0.156", "Si -1.158 -0.735 1.505", "H 2.536 0.800 0.277", "H 1.335 0.393 -2.939", "H -1.511 -0.622 -0.831", "H -2.620 -0.955 1.602", "H -0.752 0.394 2.377", "H -0.455 -1.956 1.975"], "the reactants' complex": ["O -0.710 -1.423 -2.135", "Si -1.381 -2.038 -0.825", "O -2.731 -1.302 -0.374", "Cl -1.798 -4.038 -1.018", "N -0.179 -1.937 0.534", "Si 1.265 -3.078 0.626", "O 2.160 1.204 -1.525", "P 1.057 1.551 -0.476", "O -0.263 1.759 -1.304", "O 1.557 2.932 0.050", "O 0.872 0.538 0.614", "O -2.459 1.284 0.069", "O 0.175 3.870 2.006", "O -1.062 1.443 2.363", "O 1.835 -1.084 -2.794", "H 0.258 -1.379 -2.372", "H -2.719 -0.310 -0.219", "H -0.696 -1.995 1.426", "H 0.753 -4.347 1.172", "H 1.755 -3.205 -0.757", "H 2.229 -2.412 1.519", "H 2.054 0.330 -2.012", "H -1.126 1.613 -0.803", "H 1.029 3.327 0.838", "H 0.215 -0.939 0.530", "H -2.134 1.388 1.002", "H -3.206 1.893 -0.041", "H -0.321 3.072 2.309", "H 0.728 4.134 2.758", "H -1.241 0.963 3.185", "H -0.322 0.973 1.913", "H 2.448 -1.781 -2.506", "H 1.958 -1.007 -3.755"], "saddle 1": ["O -1.955 -0.631 1.347", "Si -0.849 -1.739 0.986", "O 0.578 -1.871 1.748", "Cl -1.789 -3.471 1.747", "N -0.801 -2.262 -0.772", "Si -1.370 -1.096 -2.090", "O 2.509 -0.094 -1.172", "P 1.504 0.633 -0.225", "O 1.497 2.113 -0.714", "O 2.168 0.579 1.196", "O 0.138 0.022 -0.197", "O 1.977 -2.649 -1.342", "O 0.794 1.844 2.920", "O -0.899 3.084 -0.980", "O -1.532 1.997 1.492", "H -1.758 0.347 1.310", "H 1.223 -1.141 1.721", "H -1.294 -3.158 -0.880", "H -2.218 -0.049 -1.509", "H -0.196 -0.620 -2.834", "H -2.185 -1.984 -2.951", "H 2.372 -1.093 -1.248", "H 0.579 2.521 -0.859", "H -0.071 1.982 2.457", "H 0.204 -2.485 -0.985", "H 2.440 -3.199 -0.688", "H 2.173 -3.052 -2.205", "H 1.656 1.119 1.921", "H 1.135 2.732 3.110", "H -1.394 2.686 -1.716", "H -0.966 4.045 -1.108", "H -1.380 2.440 0.625", "H -2.290 2.450 1.894"], "intermediate 1": ["O -0.003 -3.088 0.435", "Si -0.123 -1.463 0.634", "O -1.094 -0.691 1.742", "Cl 1.597 -1.553 2.246", "N -1.565 -1.463 -0.621", "Si -1.328 -2.399 -2.165", "O 0.643 1.634 -1.704", "P 1.447 0.875 -0.714", "O 0.793 -0.503 -0.354", "O 2.864 0.524 -1.255", "O 1.692 1.638 0.635", "O -0.173 3.271 1.589", "O -2.167 1.662 1.095", "O 4.108 -1.179 0.223", "O -1.992 1.354 -1.398", "H 0.685 -3.543 0.944", "H -0.716 -0.580 2.629", "H -2.402 -1.824 -0.143", "H -1.740 -3.789 -1.904", "H 0.089 -2.287 -2.551", "H -2.205 -1.761 -3.169", "H -1.042 1.544 -1.627", "H -0.026 3.496 2.523", "H 3.405 -0.132 -0.684", "H -1.447 2.331 1.338", "H -1.811 -0.487 -0.870", "H -0.224 4.121 1.118", "H -1.834 0.768 1.406", "H 3.450 -1.367 0.924", "H 0.972 2.252 0.965", "H 4.870 -0.797 0.688", "H -2.553 1.833 -2.027", "H -2.167 1.606 0.053"], "saddle 2": ["O -2.275 -1.178 -1.949", "Si -0.806 -0.870 -1.328", "O -0.223 -1.766 -0.097", "Cl 0.345 -1.548 -2.973", "N -2.194 0.010 0.640", "Si -3.250 1.388 0.366", "O 0.678 2.594 -2.612", "P 0.828 1.724 -1.305", "O 0.541 2.779 -0.217", "O -0.384 0.726 -1.302", "O 2.136 1.018 -1.225", "O 0.399 2.039 2.180", "O 2.947 -0.719 0.432", "O 0.995 -0.626 2.117", "O 2.153 -3.062 -0.463", "H -3.064 -1.037 -1.406", "H 0.566 -2.333 -0.288", "H -1.427 0.230 1.280", "H -4.020 1.780 1.576", "H -4.206 0.999 -0.699", "H -2.422 2.529 -0.072", "H 0.921 2.140 -3.439", "H 0.467 2.457 0.778", "H 2.363 -3.806 0.126", "H 2.633 -0.015 -0.253", "H -0.487 2.173 2.552", "H 0.569 1.065 2.231", "H 2.767 -1.627 0.030", "H -2.672 -0.806 1.035", "H 2.285 -0.654 1.204", "H 1.025 -1.146 2.936", "H 2.413 -3.350 -1.353", "H 0.401 -1.109 1.497"], "the products' complex": ["O 2.161 1.194 -1.386", "Si 1.076 0.010 -1.518", "O -0.418 0.485 -1.945", "Cl 1.736 -1.295 -2.947", "N -2.479 -1.555 -1.675", "Si -2.441 -2.976 -2.827", "O 0.990 -2.022 2.073", "P 0.051 -1.262 1.092", "O -0.434 0.074 1.761", "O -1.098 -2.089 0.662", "O 1.000 -0.828 -0.099", "O 1.270 3.110 0.257", "O -1.309 2.156 -0.070", "O 1.454 1.658 2.537", "O 3.007 -0.613 2.778", "H 1.928 1.971 -0.804", "H -0.854 1.160 -1.349", "H -3.427 -1.196 -1.502", "H -1.021 -3.356 -2.918", "H -2.990 -2.484 -4.104", "H -3.279 -4.015 -2.202", "H 1.824 -1.503 2.391", "H 0.295 0.696 2.119", "H -1.345 1.532 0.681", "H -1.905 -0.753 -2.005", "H 0.295 3.034 0.136", "H 1.494 4.046 0.134", "H 3.287 -0.749 3.697", "H -2.172 2.599 -0.098", "H 1.267 2.182 3.331", "H 1.499 2.298 1.782", "H 2.598 0.285 2.754", "H -2.058 -1.796 -0.738"], "saddle 3": ["O -0.795 1.005 -2.460", "Si -1.033 0.642 -0.848", "O -1.754 -0.803 -0.403", "Cl -3.157 1.616 -0.964", "N -0.566 1.834 0.379", "Si 1.150 2.332 0.517", "O 2.000 -1.397 -2.344", "P 1.300 -1.416 -1.017", "O 2.344 -1.673 0.100", "O 0.553 -0.094 -0.716", "O 0.216 -2.566 -0.942", "O -1.168 1.012 2.705", "O 1.303 0.434 -3.844", "O -1.214 -1.539 2.275", "O 1.480 -1.993 2.465", "H -1.525 1.455 -2.913", "H -2.721 -0.838 -0.472", "H -1.178 2.655 0.338", "H 1.885 1.346 1.331", "H 1.111 3.634 1.222", "H 1.771 2.507 -0.812", "H 1.673 -0.368 -3.234", "H 1.985 -1.816 1.063", "H 0.496 -1.903 2.443", "H 0.465 0.751 -3.357", "H -0.919 1.370 1.635", "H -1.245 0.000 2.664", "H 1.950 1.163 -3.823", "H -0.688 -2.208 -0.756", "H -1.860 -2.120 2.707", "H -2.041 1.363 2.955", "H 1.653 -2.894 2.780", "H -1.471 -1.490 1.328"], "saddle 4": ["O -1.278 -0.594 0.342", "Si -1.319 0.809 1.213", "O -0.748 2.115 0.361", "Cl -3.430 1.260 1.095", "N -1.155 0.690 2.897", "Si 0.182 0.336 3.952", "O 3.054 -1.066 1.500", "P 1.866 -0.475 0.661", "O 2.654 0.178 -0.515", "O 1.037 -1.703 0.122", "O 0.962 0.465 1.382", "O -2.483 -0.599 -2.080", "O 1.273 -2.129 -2.662", "O 0.954 1.759 -1.727", "O -0.151 -0.090 -3.178", "H 0.053 -1.454 0.159", "H -1.410 2.793 0.151", "H -2.036 0.825 3.395", "H -0.428 0.310 5.310", "H 1.241 1.371 3.967", "H 0.798 -0.994 3.724", "H 2.796 -1.589 2.281", "H 2.095 0.834 -1.046", "H 1.261 -2.166 -1.682", "H -1.794 -0.618 -0.504", "H -3.170 0.076 -2.212", "H -2.882 -1.437 -2.368", "H 0.420 -0.938 -2.998", "H 0.879 -2.963 -2.963", "H 1.229 2.590 -2.147", "H 0.338 1.994 -0.984", "H 0.262 0.672 -2.647", "H -1.071 -0.263 -2.800"]}, "run_times": ["search by a learned potential (OrbMol-v2) plus a model of solvation (33 atoms): 910 s on 32 vCPUs (Intel Xeon).", "convergence of saddles, with the descents to their ends, by B3LYP-D4 in C-PCM water, in PySCF, 6 runs (33 atoms): 967 to 1,778 s each on 16 vCPUs (AMD EPYC, Intel Xeon).", "relaxation of the lowest candidates by B3LYP-D4 in C-PCM water, in PySCF, 5 runs (33 atoms): 96 to 1,075 s each on 16 vCPUs (AMD EPYC, Intel Xeon).", "vibrations by B3LYP-D4 in C-PCM water, in PySCF, 8 runs (33 atoms): 1,308 to 1,977 s each on 32 vCPUs (AMD EPYC).", "def2-TZVPD single points in PySCF, in four functionals in SMD water, and in ωB97M-V also in C-PCM and a vacuum, 11 runs (33 atoms): 943 to 1,599 s each on 8 vCPUs (AMD EPYC, Intel Xeon).", "search by a learned potential (OrbMol-v2) plus a model of solvation, 4 runs (12 to 21 atoms): 91 to 1,065 s each on 16 vCPUs (AMD EPYC, Intel Xeon).", "relaxation of the lowest candidates by B3LYP-D4 in C-PCM water, in PySCF, 3 runs (7 to 12 atoms): 19 to 201 s each on 4 vCPUs (AMD EPYC).", "vibrations by B3LYP-D4 in C-PCM water, in PySCF, 3 runs (7 to 12 atoms): 32 to 288 s each on 4 vCPUs (AMD EPYC, Intel Xeon).", "relaxation of the lowest candidates by B3LYP-D4 in C-PCM water, in PySCF, 3 runs (13 to 21 atoms): 169 to 338 s each on 8 vCPUs (AMD EPYC).", "vibrations by B3LYP-D4 in C-PCM water, in PySCF, 3 runs (13 to 21 atoms): 127 to 357 s each on 16 vCPUs (AMD EPYC, Intel Xeon).", "def2-TZVPD single points in PySCF, in four functionals in SMD water, and in ωB97M-V also in C-PCM and a vacuum, 6 runs (7 to 21 atoms): 45 to 501 s each on 4 vCPUs (AMD EPYC, Intel Xeon).", "search by a learned potential (OrbMol-v2) plus a model of solvation, 2 runs (7 to 8 atoms): 22 to 161 s each on 4 vCPUs (AMD EPYC)."]}